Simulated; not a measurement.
{"formula": "TlBaFe2Br8", "space_group": "P1", "property": "electric field gradients and quadrupole couplings", "method": {"name": "r²SCAN+U+rVV10 (U = 2.5 eV on Fe)", "program": "dft", "known_error": "In our tests on 74 crystals, none a known magnet or with a U, 83 quadrupole couplings lay typically 10% from the measured ones, but small ones can be far off, and in four salts with nearly degenerate d orbitals Fe's Mössbauer splittings were mostly 1.6 to 3 times too large."}, "notes": ["The gradients are for atoms at rest. Vzz is the tensor's principal value of largest size. A coupling is the size of eQVzz/h, for the isotope's tabulated quadrupole moment Q (Stone, IAEA, INDC(NDS)-0833, 2021). A site's number counts its element's sites in the structure's order.", "Spin–orbit coupling is left out, which can move the gradients at and beside Tl. In our tests it moved some heavy elements' by next to nothing, and Bi's in Bi₂Se₃ by over half.", "We haven't compared a gradient at Tl with measurement, so the known error doesn't cover it.", "The gradients are those of the magnetic state, whose order, uneven filling of the orbitals or slight distortion can give a site a gradient or an asymmetry that the structure's symmetry forbids. Where it makes a site's atoms differ, the largest is given. An NQR line leaves out the hyperfine field of that order, which would split it.", "The remaining notes are on the crystal's structure and ground state.", "In our tests on five chlorides and bromides, the gap in r²SCAN with a U was up to 1.5 eV too narrow.", "r²SCAN+U+rVV10 can choose the wrong magnetic order, or give one to a crystal that really has none.", "With a U, an order of the d orbitals can distort a crystal far more than it really does."], "caution": "Some of these results are doubtful; see the notes after them.", "values": {"sites": {"Tl": {"Vzz_1e21_V_per_m2": -5.63, "asymmetry": 0.75}, "Ba": {"Vzz_1e21_V_per_m2": 4.97, "asymmetry": 0.39, "isotope": "137Ba", "quadrupole_coupling_size_MHz": 28.4, "highest_NQR_line_MHz": 14.5}, "Fe1": {"Vzz_1e21_V_per_m2": -2.72, "asymmetry": 0.79}, "Fe2": {"Vzz_1e21_V_per_m2": 18.0, "asymmetry": 0.21}, "Br1": {"Vzz_1e21_V_per_m2": 20.1, "asymmetry": 0.6, "Vzz_axis": "towards a neighbouring Fe", "isotope": "79Br", "quadrupole_coupling_size_MHz": 150, "highest_NQR_line_MHz": 79.3}, "Br2": {"Vzz_1e21_V_per_m2": 19.9, "asymmetry": 0.36, "Vzz_axis": "towards a neighbouring Fe", "isotope": "79Br", "quadrupole_coupling_size_MHz": 149, "highest_NQR_line_MHz": 75.9}, "Br3": {"Vzz_1e21_V_per_m2": 12.3, "asymmetry": 0.47, "Vzz_axis": "along a (towards a neighbouring Fe)", "isotope": "79Br", "quadrupole_coupling_size_MHz": 91.5, "highest_NQR_line_MHz": 47.4}, "Br4": {"Vzz_1e21_V_per_m2": 20.4, "asymmetry": 0.22, "Vzz_axis": "towards a neighbouring Fe", "isotope": "79Br", "quadrupole_coupling_size_MHz": 152, "highest_NQR_line_MHz": 76.9}, "Br5": {"Vzz_1e21_V_per_m2": 12.8, "asymmetry": 0.87, "Vzz_axis": "towards a neighbouring Fe", "isotope": "79Br", "quadrupole_coupling_size_MHz": 95.8, "highest_NQR_line_MHz": 53.6}, "Br6": {"Vzz_1e21_V_per_m2": 14.7, "asymmetry": 0.8, "Vzz_axis": "towards a neighbouring Fe", "isotope": "79Br", "quadrupole_coupling_size_MHz": 110, "highest_NQR_line_MHz": 60.5}, "Br7": {"Vzz_1e21_V_per_m2": 21.6, "asymmetry": 0.32, "Vzz_axis": "towards a neighbouring Fe", "isotope": "79Br", "quadrupole_coupling_size_MHz": 161, "highest_NQR_line_MHz": 81.9}, "Br8": {"Vzz_1e21_V_per_m2": 16.2, "asymmetry": 0.91, "Vzz_axis": "towards a neighbouring Fe", "isotope": "79Br", "quadrupole_coupling_size_MHz": 121, "highest_NQR_line_MHz": 68.2}}}, "structure": {"cell": {"a": 6.308, "b": 6.524, "c": 11.124, "alpha": 88.32, "beta": 88.98, "gamma": 65.44}, "sites": [["Tl", "1a", 0, 0, 0], ["Ba", "1a", 0.0183, 0.9817, 0.5325], ["Fe", "1a", 0.3099, 0.4676, 0.2713], ["Fe", "1a", 0.5535, 0.6954, 0.779], ["Br", "1a", 0.067, 0.47, 0.439], ["Br", "1a", 0.1258, 0.4583, 0.0946], ["Br", "1a", 0.1749, 0.6632, 0.7687], ["Br", "1a", 0.3457, 0.8131, 0.282], ["Br", "1a", 0.5348, 0.9398, 0.5985], ["Br", "1a", 0.5468, 0.8936, 0.9592], ["Br", "1a", 0.6862, 0.1693, 0.2823], ["Br", "1a", 0.8466, 0.3097, 0.7559]], "relaxed_in": "r²SCAN+U+rVV10 (U = 2.5 eV on Fe)", "starting_structure": "a calculated one from the Alexandria database"}, "ground_state": {"method": "r²SCAN+U+rVV10", "program": "dft", "energy_above_hull_meV_per_atom": 59, "magnetic_order": "antiferromagnetic"}, "notes_on_the_results": {"notes": ["By Löwdin's projections, Br1's p orbital along the axis of Vzz holds 1.72 electrons, and the two across it 1.87 each on average; Br4's p orbital along the axis of Vzz holds 1.71 electrons, and the two across it 1.86 each on average; Br7's p orbital along the axis of Vzz holds 1.71 electrons, and the two across it 1.88 each on average. These counts move charge from anions to cations, so they compare only between sites with like neighbours, and to about 0.03 electron. In our tests an imbalance of under 0.2 electron followed the gradient poorly.", "Where the asymmetry is near 1, Vzz's sign and axis say little.", "The remaining notes are on the crystal's structure and ground state.", "The crystal's relaxation began in space group C2/m with 12 atoms in the primitive cell, and didn't keep that symmetry.", "The electrons with a U may settle in several states, and this is the lowest that a search found in this cell."]}, "run_times": {"this_property": ["r²SCAN+U+rVV10 single point with electric field gradients (24 atoms, 64 k-points, spin-polarised): 3.4 min on 16 vCPUs (Intel Xeon).", "r²SCAN+U+rVV10 single point (24 atoms, 64 k-points, spin-polarised): 4.3 min on 16 vCPUs (Intel Xeon).", "Together these used 2.1 vCPU-hours."]}}